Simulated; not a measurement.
{"formula": "AgAuTe2S2", "space_group": "P2/c", "property": "band gap", "method": {"name": "HSE06, without phonons or spin–orbit coupling, but for the values that name the coupling", "program": "dft", "known_error": "In our tests on 80 compounds of Cu or Ag, HSE06 missed the measured gap by 0.35 eV on average, and was usually too narrow."}, "notes": ["HSE06's band edges were sought on its k-mesh, at points where the ground state's bands lie at or near their edges, and where its own levels pointed to a narrower gap. So a place that symmetry doesn't fix is usually taken from those bands, and is only rough.", "The change that spin–orbit coupling makes to the gap is from HSE06 made self-consistent with it.", "Coordinates of k are in the reciprocal axes of the conventional cell.", "The remaining notes are on the crystal's structure and ground state.", "r²SCAN+rVV10 puts Cu's and Ag's filled d levels too high, so such a compound's gap is typically 0.6 to 1.1 eV too narrow, and can close."], "caution": "Some of these results are doubtful; see the notes after them.", "values": {"band_gap_eV": 0.12, "gap_type": "indirect", "valence_top_at": "near k = (0.08, 0.5, 0.43)", "conduction_bottom_at": "zone-boundary point k = (0, 0.5, 0)", "least_direct_gap_eV": 0.38, "least_direct_gap_at": "zone-boundary point k = (0, 0.5, 0)", "band_gap_with_spin_orbit_eV": 0.21, "least_direct_gap_with_spin_orbit_eV": 0.48}, "structure": {"cell": {"a": 8.526, "b": 4.261, "c": 9.468, "beta": 121.79}, "sites": [["Ag", "2e", 0, 0.0339, 0.25], ["Au", "2b", 0.5, 0.5, 0], ["Te", "4g", 0.2959, 0.0977, 0.0583], ["S", "4g", 0.2274, 0.4349, 0.2292]], "relaxed_in": "r²SCAN+rVV10", "starting_structure": "a calculated one from the Open Quantum Materials Database"}, "ground_state": {"method": "r²SCAN+rVV10", "program": "dft", "energy_above_hull_meV_per_atom": 64, "band_gap_eV": 0.0, "band_gap_with_spin_orbit_eV": 0.0, "magnetic_order": "none"}, "notes_on_the_results": {"notes": ["In so narrow a gap the coupling may have inverted the bands, which this calculation doesn't check."]}, "run_times": {"this_property": ["HSE06 single point with band energies, 9 runs (12 atoms): from 18 s (12 k-points, bands at 5 k-points) to 54 s (60 k-points, bands at 5 k-points) on 16 vCPUs (AMD EPYC), summing to 5.7 min.", "HSE06 single point, 3 runs (12 atoms): from 32 s (12 k-points) to 2.5 min (60 k-points) on 16 vCPUs (AMD EPYC), summing to 4.2 min.", "HSE06+SOC single point with band energies, 2 runs (12 atoms, 45 k-points): 3.1 min (bands at 2 k-points) and 3.5 min (bands at 7 k-points) on 32 vCPUs (AMD EPYC).", "Together these used 6.2 vCPU-hours."]}}